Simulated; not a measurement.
{"formula": "La3Ag2Al", "space_group": "P-3m1", "property": "electric field gradients and quadrupole couplings", "method": {"name": "r²SCAN", "program": "dft", "known_error": "In our tests on 74 crystals, none a known magnet or with a U, 83 quadrupole couplings lay typically 10% from the measured ones, but small ones can be far off, and in four salts with nearly degenerate d orbitals Fe's Mössbauer splittings were mostly 1.6 to 3 times too large."}, "notes": ["The gradients are for atoms at rest. Vzz is the tensor's principal value of largest size. A coupling is the size of eQVzz/h, for the isotope's tabulated quadrupole moment Q (Stone, IAEA, INDC(NDS)-0833, 2021). A site's number counts its element's sites in the structure's order.", "The gradients are those of the magnetic state, whose order, uneven filling of the orbitals or slight distortion can give a site a gradient or an asymmetry that the structure's symmetry forbids. Where it makes a site's atoms differ, the largest is given. An NQR line leaves out the hyperfine field of that order, which would split it."], "caution": "The crystal's structure or ground state is in some doubt; see the notes after the results.", "values": {"sites": {"La1": {"Vzz_1e21_V_per_m2": 3.35, "asymmetry": 0.0, "isotope": "139La", "quadrupole_coupling_size_MHz": 16.7, "highest_NQR_line_MHz": 3.57}, "La2": {"Vzz_1e21_V_per_m2": -0.27, "asymmetry": 0.0, "isotope": "139La", "quadrupole_coupling_size_MHz": 1.32, "highest_NQR_line_MHz": 0.283}, "La3": {"Vzz_1e21_V_per_m2": -3.71, "asymmetry": 0.0, "isotope": "139La", "quadrupole_coupling_size_MHz": 18.5, "highest_NQR_line_MHz": 3.96}, "Ag1": {"Vzz_1e21_V_per_m2": -0.76, "asymmetry": 0.0}, "Ag2": {"Vzz_1e21_V_per_m2": null}, "Ag3": {"Vzz_1e21_V_per_m2": null}, "Al": {"Vzz_1e21_V_per_m2": -0.25, "asymmetry": 0.0, "Vzz_axis": "along c (towards a neighbouring La)", "isotope": "27Al", "quadrupole_coupling_size_MHz": 0.899, "highest_NQR_line_MHz": 0.27}}}, "structure": {"cell": {"a": 5.406, "c": 13.274}, "sites": [["La", "2c", 0, 0, 0.2512], ["La", "2d", "1/3", "2/3", 0.0807], ["La", "2d", "1/3", "2/3", 0.5813], ["Ag", "1a", 0, 0, 0], ["Ag", "1b", 0, 0, 0.5], ["Ag", "2d", "1/3", "2/3", 0.3268], ["Al", "2d", "1/3", "2/3", 0.8306]], "relaxed_in": "r²SCAN", "starting_structure": "a calculated one from the Alexandria database"}, "ground_state": {"method": "r²SCAN", "program": "dft", "energy_above_hull_meV_per_atom": 38, "magnetic_order": "ferromagnetic", "kind_of_order_is_decided_in_this_method": false}, "notes_on_the_results": {"notes": ["In 10²¹ V/m², Vzz comes out as +0.89 (asymmetry 0.00) at Ag2 and +0.15 (asymmetry 0.00) at Ag3. That isn't given as a value, since it changes much with the k-points.", "By Löwdin's projections, Al's p orbital along the axis of Vzz holds 0.82 electrons, and the two across it 0.81 each on average. These counts move charge from anions to cations, so they compare only between sites with like neighbours, and to about 0.03 electron. In our tests an imbalance of under 0.2 electron followed the gradient poorly.", "At La1, La2, La3 and Ag1, a coarser mesh of k-points may change the gradient by up to a quarter, or by 0.04 × 10²¹ V/m² where it is small.", "The remaining notes are on the crystal's structure and ground state.", "Another structure of this formula, one from Alexandria in space group P4/mmm, lies 12 meV per atom below the crystal.", "The magnetic order is undecided, since the lowest states are too close to rank with confidence. DFT often gives a metal weak moments that the real one lacks, so this one's may not be real."]}, "run_times": {"this_property": ["r²SCAN single point with electric field gradients, 2 runs (12 atoms, spin-polarised): 39 s (243 k-points) and 69 s (576 k-points) on 16 vCPUs (Intel Xeon).", "r²SCAN single point (12 atoms, 243 k-points, spin-polarised): 64 s on 16 vCPUs (Intel Xeon).", "Together these used 46 vCPU-minutes."]}}